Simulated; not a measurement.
{"material": "YScO₃/Ba₀.₅Ca₀.₅SnO₃ on GdScO₃(001)", "family": "junctions of perovskite oxides", "design": {"substrate": "GdScO3", "face": "001", "first": "YScO3", "second": "Ba0.5Ca0.5SnO3"}, "junction": "YScO₃/Ba₀.₅Ca₀.₅SnO₃ on GdScO₃(001)", "structure": "perovskite", "substrate": "GdScO₃", "face": "(001)", "method": {"program": "dft", "version": "0.2.0 for most permittivities and relaxations of superlattices", "settings": "PAW at 520 eV. Each layer is relaxed in r²SCAN as a strained bulk crystal. Its band edges are those of a dielectric-dependent hybrid, which is PBE0 with its share of exact exchange set once to the inverse of the layer's electronic permittivity in r²SCAN. r²SCAN adds the shifts from a finer k-mesh and from spin–orbit coupling. The potentials at the atoms of an r²SCAN superlattice line up the two layers, whose middles are held while the interfaces relax, and the barriers are the mean of its two interfaces'."}, "check_against_measurements": {"summary": "The barrier for holes was compared with five measured junctions (Schafranek et al., 2011; Treske et al., 2015; Baniecki et al., 2017; Kim et al., 2019; Hoffmann et al., 2026), which are too few for a verdict. Two of the five are photoemission values that their authors think 0.3 and 0.4 eV too small, and two more junctions were left out since laboratories disagree. Its mean error was 0.58 eV in a value, more than the measured values' mean size of 0.34 eV, and 0.43 eV in a change between two junctions, which beats predicting no change (0.73 eV) only through one of the five. Two barriers calculated as 1.1 eV were measured as 0.16 and 0.30 eV, and one calculated as −0.54 eV as 0.15 eV. HSE06, which hadn't been chosen beforehand, did better on the same five, with 0.37 eV in a value and 0.16 eV in a change. The barrier for electrons did worse than predicting no change, with a mean error of 1.2 eV on six junctions, whose values were derived from valence offsets and gaps, or from tunnelling fits that their authors call underestimates (Kim et al., 2017 and 2019; Cho et al., 2021). Alloys and the gaps are unchecked.", "properties": {"barrier for holes": {"bar": "missed, with too few cases, an error in a change of 0.43 eV, against a bar of 0.35 and 0.73 for predicting no change, and an error in a value of 0.58 eV, against a bar of 0.17", "least_change_taken_as_resolved": "0.75 eV"}}, "failed": {"barrier for electrons": "an error in a change of 0.83 eV, against a bar of 0.13 and 0.27 for predicting no change"}}, "warnings": "An alloy is one small ordered cell, the interfaces are undoped, and the atoms don't vibrate. Whether a layer could be grown, or would relax its strain, separate or take another structure, is untested. Each bulk layer keeps a centre of inversion, so a ferroelectric is calculated unpolarised. The superlattice's free planes can polarise. In five junctions with a titanate, barring their moves in the plane changed the r²SCAN line-up by up to 0.05 eV. Relaxed in the DFT code's r²SCAN, eleven alloys' lattice constants lay from 0.1% below to 0.8% above the interpolated ones, so an alloy's strains can be out by that much. Two B cations in equal amounts are in rock-salt order, whose gap may be far from a random alloy's. The layers share an AO plane at one interface and a BO₂ plane at the other, and the barriers are the mean of the two. Those planes leave no charge even where the cations' valences differ, so any electron gas is left out.", "definitions": "The barrier for electrons is the second layer's conduction edge less the first's, and that for holes is the first's valence edge less the second's. Of the four methods, the last is the result, and the only one that the check against measurements speaks of. The substrate only sets the lattice in the plane. Strain is positive under tension, against a lattice that in an alloy is interpolated linearly between calculated ones.", "barriers_from_the_first_layer_into_the_second_eV": {"r²SCAN": {"electrons": -2.812, "holes": 0.696}, "HSE06": {"electrons": -3.245, "holes": 0.804}, "dielectric-dependent hybrid": {"electrons": -3.213, "holes": 0.888}, "that hybrid with spin–orbit coupling": {"electrons": -3.208, "holes": 0.887}}, "calculated_alignment": "staggered (type II)", "layers": [{"material": "YScO₃", "is_an_ordered_model_of_an_alloy": false, "strains_along_the_cell_vectors_in_the_plane_percent": [0.48, 0.48], "principal_strains_in_the_plane_percent": [0.48, 0.48], "strain_along_the_growth_percent": -0.16, "mean_bonds_A": {"Sc–O": 2.104}, "mean_B_O_B_angles_degrees": {"in the plane": 141.7, "across the plane": 136.4}, "electronic_permittivity_r2scan": 4.35, "share_of_exact_exchange": 0.23, "orbitals_of_the_edges_r2scan": {"valence": {"O 2p": 0.987, "Y 4d": 0.008}, "conduction": {"O 2p": 0.058, "Sc 3d": 0.826, "Y 4d": 0.115}}, "gap_eV": {"r²SCAN": 4.855, "HSE06": 6.103, "dielectric-dependent hybrid": 6.654, "that hybrid with spin–orbit coupling": 6.651}, "structure_before_relaxing_A": {"symbols": ["O", "O", "O", "O", "O", "O", "O", "O", "O", "O", "O", "O", "Sc", "Sc", "Sc", "Sc", "Y", "Y", "Y", "Y"], "cell": [[5.601, 0.0, 0.0], [0.0, 5.601, 0.0], [0.0, 0.0, 7.860178]], "positions": [[1.260225, 1.540275, -0.1965], [4.060725, 1.260225, 0.1965], [1.540275, 4.340775, -0.1965], [4.340775, 4.060725, 0.1965], [0.280056, 0.0, 1.965044], [2.520444, 2.8005, 1.965044], [1.260225, 1.540275, 4.126589], [4.060725, 1.260225, 3.733589], [1.540275, 4.340775, 4.126589], [4.340775, 4.060725, 3.733589], [-0.280056, 0.0, 5.895133], [3.080556, 2.8005, 5.895133], [0.0, 0.0, 0.0], [2.8005, 2.8005, 0.0], [0.0, 0.0, 3.930089], [2.8005, 2.8005, 3.930089], [2.8005, 0.0, 1.965044], [0.0, 2.8005, 1.965044], [2.8005, 0.0, 5.895133], [0.0, 2.8005, 5.895133]]}, "structure_after_relaxing_A": {"symbols": ["O", "O", "O", "O", "O", "O", "O", "O", "O", "O", "O", "O", "Sc", "Sc", "Sc", "Sc", "Y", "Y", "Y", "Y"], "cell": [[5.601, 0.0, 0.0], [0.0, 5.601, 0.0], [0.0, 0.0, 7.870057]], "positions": [[1.087603, 1.717777, 7.345707], [3.888103, 1.082723, 0.52435], [1.712897, 4.518277, 7.345707], [4.513397, 3.883223, 0.52435], [0.721046, 0.316679, 1.967514], [2.079454, 3.117179, 1.967514], [1.087603, 1.717777, 4.459379], [3.888103, 1.082723, 3.410679], [1.712897, 4.518277, 4.459379], [4.513397, 3.883223, 3.410679], [4.879954, -0.316679, 5.902543], [3.521546, 2.483821, 5.902543], [-0.0, -0.0, 0.0], [2.8005, 2.8005, 0.0], [0.0, -0.0, 3.935029], [2.8005, 2.8005, 3.935029], [2.883984, -0.31145, 1.967514], [-0.083484, 2.48905, 1.967514], [2.717016, 0.31145, 5.902543], [0.083484, 3.11195, 5.902543]]}}, {"material": "Ba₀.₅Ca₀.₅SnO₃", "is_an_ordered_model_of_an_alloy": true, "strains_along_the_cell_vectors_in_the_plane_percent": [-2.03, -2.03], "principal_strains_in_the_plane_percent": [-2.03, -2.03], "strain_along_the_growth_percent": 2.72, "mean_bonds_A": {"Sn–O": 2.055}, "mean_B_O_B_angles_degrees": {"in the plane": 156.0, "across the plane": 159.6}, "electronic_permittivity_r2scan": 4.1, "share_of_exact_exchange": 0.244, "orbitals_of_the_edges_r2scan": {"valence": {"O 2p": 0.979, "Ba 5p": 0.017}, "conduction": {"O 2s": 0.243, "O 2p": 0.19, "Sn 5s": 0.469, "Ba 5s": 0.006, "Ba 6s": 0.05, "Ca 4s": 0.04}}, "gap_eV": {"r²SCAN": 2.74, "HSE06": 3.663, "dielectric-dependent hybrid": 4.33, "that hybrid with spin–orbit coupling": 4.33}, "structure_before_relaxing_A": {"symbols": ["O", "O", "O", "O", "O", "O", "O", "O", "O", "O", "O", "O", "Sn", "Sn", "Sn", "Sn", "Ba", "Ca", "Ba", "Ca"], "cell": [[5.601, 0.0, 0.0], [0.0, 5.601, 0.0], [0.0, 0.0, 8.186067]], "positions": [[1.260225, 1.540275, -0.204628], [4.060725, 1.260225, 0.204628], [1.540275, 4.340775, -0.204628], [4.340775, 4.060725, 0.204628], [0.280083, 0.0, 2.046517], [2.520417, 2.8005, 2.046517], [1.260225, 1.540275, 4.297661], [4.060725, 1.260225, 3.888406], [1.540275, 4.340775, 4.297661], [4.340775, 4.060725, 3.888406], [-0.280083, 0.0, 6.13955], [3.080583, 2.8005, 6.13955], [0.0, 0.0, 0.0], [2.8005, 2.8005, 0.0], [0.0, 0.0, 4.093034], [2.8005, 2.8005, 4.093034], [2.8005, 0.0, 2.046517], [0.0, 2.8005, 2.046517], [2.8005, 0.0, 6.13955], [0.0, 2.8005, 6.13955]]}, "structure_after_relaxing_A": {"symbols": ["O", "O", "O", "O", "O", "O", "O", "O", "O", "O", "O", "O", "Sn", "Sn", "Sn", "Sn", "Ba", "Ca", "Ba", "Ca"], "cell": [[5.601, 0.0, 0.0], [0.0, 5.601, 0.0], [0.0, 0.0, 8.305907]], "positions": [[1.121483, 1.679022, 7.940894], [3.982983, 1.182477, 0.000537], [1.618017, 4.418523, 8.30537], [4.479517, 3.921978, 0.365012], [0.149543, 0.342393, 2.076477], [2.457585, 2.651576, 2.076477], [1.121483, 1.679022, 4.517966], [3.982983, 1.182477, 4.152417], [1.618017, 4.418523, 4.15349], [4.479517, 3.921978, 3.787941], [5.451457, -0.342393, 6.22943], [3.143415, 2.949424, 6.22943], [0.0, -0.0, -0.0], [2.8005, 2.8005, -0.0], [0.0, -0.0, 4.152953], [2.8005, 2.8005, 4.152953], [2.870554, -0.070284, 2.076477], [0.08113, 2.718953, 2.076477], [2.730446, 0.070284, 6.22943], [-0.08113, 2.882047, 6.22943]]}}], "superlattice": {"thicknesses_A": {"Ba₀.₅Ca₀.₅SnO₃": 22.8, "YScO₃": 25.6}, "atoms_held": [1, 3, 6, 8, 11, 14, 17, 20, 23, 26, 29, 31, 34, 36, 39, 42, 45, 48, 51, 53, 56, 59, 63, 66, 70, 73, 76, 79, 82, 85, 89, 92, 95, 98, 102, 105, 108, 111, 115, 118], "structure_before_relaxing_A": {"symbols": ["O", "O", "O", "O", "O", "O", "O", "O", "O", "O", "O", "O", "O", "O", "O", "O", "O", "O", "O", "O", "O", "O", "O", "O", "O", "O", "O", "O", "O", "O", "O", "O", "O", "Sn", "Sn", "Sn", "Sn", "Sn", "Sn", "Sn", "Sn", "Sn", "Sn", "Sn", "Ba", "Ba", "Ba", "Ca", "Ca", "Ca", "Ba", "Ba", "Ca", "Ca", "Ca", "O", "O", "O", "O", "O", "O", "O", "O", "O", "O", "O", "O", "O", "O", "O", "O", "O", "O", "O", "O", "O", "O", "O", "O", "O", "O", "O", "O", "O", "O", "O", "O", "O", "O", "O", "O", "O", "O", "O", "Sc", "Sc", "Sc", "Sc", "Sc", "Sc", "Sc", "Sc", "Sc", "Sc", "Sc", "Sc", "Sc", "Y", "Y", "Y", "Y", "Y", "Y", "Y", "Y", "Y", "Y", "Y", "Y", "Y"], "cell": [[5.601, 0.0, 0.0], [0.0, 5.601, 0.0], [0.0, 0.0, 48.41893]], "positions": [[1.121483, 1.679022, 48.053917], [1.121483, 1.679022, 7.940894], [1.121483, 1.679022, 16.246801], [3.982983, 1.182477, 8.306444], [3.982983, 1.182477, 16.612351], [1.618017, 4.418523, 48.418393], [1.618017, 4.418523, 8.30537], [1.618017, 4.418523, 16.611277], [4.479517, 3.921978, 8.670919], [4.479517, 3.921978, 16.976826], [0.149543, 0.342393, 2.076477], [0.149543, 0.342393, 10.382384], [0.149543, 0.342393, 18.688291], [2.457585, 2.651576, 2.076477], [2.457585, 2.651576, 10.382384], [2.457585, 2.651576, 18.688291], [1.121483, 1.679022, 4.517966], [1.121483, 1.679022, 12.823873], [1.121483, 1.679022, 21.12978], [3.982983, 1.182477, 4.152417], [3.982983, 1.182477, 12.458324], [3.982983, 1.182477, 20.764231], [1.618017, 4.418523, 4.15349], [1.618017, 4.418523, 12.459397], [1.618017, 4.418523, 20.765304], [4.479517, 3.921978, 3.787941], [4.479517, 3.921978, 12.093848], [4.479517, 3.921978, 20.399755], [5.451457, 5.258607, 6.22943], [5.451457, 5.258607, 14.535337], [3.143415, 2.949424, 6.22943], [3.143415, 2.949424, 14.535337], [3.143415, 2.949424, 22.841244], [-0.0, 0.0, 0.0], [-0.0, 0.0, 8.305907], [-0.0, 0.0, 16.611814], [2.8005, 2.8005, 8.305907], [2.8005, 2.8005, 16.611814], [-0.0, 0.0, 4.152953], [-0.0, 0.0, 12.45886], [-0.0, 0.0, 20.764767], [2.8005, 2.8005, 4.152953], [2.8005, 2.8005, 12.45886], [2.8005, 2.8005, 20.764767], [2.870554, 5.530716, 2.076477], [2.870554, 5.530716, 10.382384], [2.870554, 5.530716, 18.688291], [0.08113, 2.718953, 2.076477], [0.08113, 2.718953, 10.382384], [0.08113, 2.718953, 18.688291], [2.730446, 0.070284, 6.22943], [2.730446, 0.070284, 14.535337], [5.51987, 2.882047, 6.22943], [5.51987, 2.882047, 14.535337], [5.51987, 2.882047, 22.841244], [1.087603, 1.717777, 24.284408], [1.087603, 1.717777, 32.154465], [1.087603, 1.717777, 40.024522], [3.888103, 1.082723, 25.333108], [3.888103, 1.082723, 33.203165], [3.888103, 1.082723, 41.073222], [3.888103, 1.082723, 0.52435], [1.712897, 4.518277, 24.284408], [1.712897, 4.518277, 32.154465], [1.712897, 4.518277, 40.024522], [4.513397, 3.883223, 25.333108], [4.513397, 3.883223, 33.203165], [4.513397, 3.883223, 41.073222], [4.513397, 3.883223, 0.52435], [0.721046, 0.316679, 26.776272], [0.721046, 0.316679, 34.646329], [0.721046, 0.316679, 42.516386], [2.079454, 3.117179, 26.776272], [2.079454, 3.117179, 34.646329], [2.079454, 3.117179, 42.516386], [1.087603, 1.717777, 29.268137], [1.087603, 1.717777, 37.138194], [1.087603, 1.717777, 45.008251], [3.888103, 1.082723, 28.219437], [3.888103, 1.082723, 36.089494], [3.888103, 1.082723, 43.959551], [1.712897, 4.518277, 29.268137], [1.712897, 4.518277, 37.138194], [1.712897, 4.518277, 45.008251], [4.513397, 3.883223, 28.219437], [4.513397, 3.883223, 36.089494], [4.513397, 3.883223, 43.959551], [4.879954, 5.284321, 22.841244], [4.879954, 5.284321, 30.711301], [4.879954, 5.284321, 38.581358], [4.879954, 5.284321, 46.451415], [3.521546, 2.483821, 30.711301], [3.521546, 2.483821, 38.581358], [3.521546, 2.483821, 46.451415], [-0.0, -0.0, 24.808758], [-0.0, -0.0, 32.678815], [-0.0, -0.0, 40.548872], [2.8005, 2.8005, 24.808758], [2.8005, 2.8005, 32.678815], [2.8005, 2.8005, 40.548872], [2.8005, 2.8005, -0.0], [-0.0, -0.0, 28.743787], [-0.0, -0.0, 36.613844], [-0.0, -0.0, 44.483901], [2.8005, 2.8005, 28.743787], [2.8005, 2.8005, 36.613844], [2.8005, 2.8005, 44.483901], [2.883984, 5.28955, 26.776272], [2.883984, 5.28955, 34.646329], [2.883984, 5.28955, 42.516386], [5.517516, 2.48905, 26.776272], [5.517516, 2.48905, 34.646329], [5.517516, 2.48905, 42.516386], [2.717016, 0.31145, 22.841244], [2.717016, 0.31145, 30.711301], [2.717016, 0.31145, 38.581358], [2.717016, 0.31145, 46.451415], [0.083484, 3.11195, 30.711301], [0.083484, 3.11195, 38.581358], [0.083484, 3.11195, 46.451415]]}, "structure_after_relaxing_A": {"symbols": ["O", "O", "O", "O", "O", "O", "O", "O", "O", "O", "O", "O", "O", "O", "O", "O", "O", "O", "O", "O", "O", "O", "O", "O", "O", "O", "O", "O", "O", "O", "O", "O", "O", "Sn", "Sn", "Sn", "Sn", "Sn", "Sn", "Sn", "Sn", "Sn", "Sn", "Sn", "Ba", "Ba", "Ba", "Ca", "Ca", "Ca", "Ba", "Ba", "Ca", "Ca", "Ca", "O", "O", "O", "O", "O", "O", "O", "O", "O", "O", "O", "O", "O", "O", "O", "O", "O", "O", "O", "O", "O", "O", "O", "O", "O", "O", "O", "O", "O", "O", "O", "O", "O", "O", "O", "O", "O", "O", "O", "Sc", "Sc", "Sc", "Sc", "Sc", "Sc", "Sc", "Sc", "Sc", "Sc", "Sc", "Sc", "Sc", "Y", "Y", "Y", "Y", "Y", "Y", "Y", "Y", "Y", "Y", "Y", "Y", "Y"], "cell": [[5.601, 0.0, 0.0], [0.0, 5.601, 0.0], [0.0, 0.0, 48.41893]], "positions": [[1.178501, 1.581243, 47.920494], [1.121483, 1.679022, 7.940894], [1.103169, 1.66861, 16.26922], [3.982983, 1.182477, 8.306444], [3.981781, 1.184665, 16.706115], [1.677927, 4.443889, 47.947286], [1.618017, 4.418523, 8.30537], [1.604484, 4.401182, 16.560496], [4.479517, 3.921978, 8.670919], [4.458148, 3.911192, 16.949275], [0.206929, 0.288258, 2.078875], [0.149543, 0.342393, 10.382384], [0.213552, 0.269559, 18.704707], [2.407687, 2.700269, 2.098186], [2.457585, 2.651576, 10.382384], [2.380397, 2.722405, 18.729911], [1.088443, 1.66653, 4.530828], [1.121483, 1.679022, 12.823873], [1.237302, 1.576678, 21.238822], [3.9694, 1.169895, 4.070753], [3.982983, 1.182477, 12.458324], [3.931583, 1.074345, 20.6542], [1.583185, 4.394507, 4.225592], [1.618017, 4.418523, 12.459397], [1.749436, 4.474788, 21.20395], [4.452583, 3.918434, 3.834456], [4.479517, 3.921978, 12.093848], [4.602531, 3.83306, 20.290314], [5.425264, 5.272056, 6.243448], [5.451457, 5.258607, 14.535337], [3.145224, 2.920035, 6.227578], [3.143415, 2.949424, 14.535337], [3.397762, 2.603434, 22.765397], [-0.008385, -0.026909, 0.004573], [0.0, 0.0, 8.305907], [-0.008049, -0.026179, 16.622233], [2.8005, 2.8005, 8.305907], [2.779396, 2.792446, 16.622956], [-0.016208, -0.018349, 4.165944], [0.0, 0.0, 12.45886], [0.006914, -0.029335, 20.811054], [2.771718, 2.783476, 4.146113], [2.8005, 2.8005, 12.45886], [2.885119, 2.805099, 20.799954], [2.84136, 5.466465, 2.056872], [2.870554, 5.530716, 10.382384], [2.844427, 5.483744, 18.726861], [0.057672, 2.651831, 2.225776], [0.08113, 2.718953, 10.382384], [0.029149, 2.624879, 18.578522], [2.730931, 0.06894, 6.224684], [2.730446, 0.070284, 14.535337], [5.520989, 2.896564, 6.236214], [5.51987, 2.882047, 14.535337], [5.690876, 3.017966, 22.820241], [1.182831, 1.666806, 24.259365], [1.087603, 1.717777, 32.154465], [1.094387, 1.717573, 40.02521], [3.940093, 1.085089, 25.178863], [3.888103, 1.082723, 33.203165], [3.910135, 1.096279, 41.09572], [3.874288, 0.995686, 0.085501], [1.843315, 4.585422, 24.317166], [1.712897, 4.518277, 32.154465], [1.716568, 4.517469, 40.021121], [4.542737, 3.900209, 25.318756], [4.513397, 3.883223, 33.203165], [4.517669, 3.889358, 41.068386], [4.684012, 3.768766, 0.40735], [0.750437, 0.313879, 26.748994], [0.721046, 0.316679, 34.646329], [0.744619, 0.318813, 42.51587], [2.096898, 3.124942, 26.75], [2.079454, 3.117179, 34.646329], [2.078031, 3.120196, 42.510966], [1.118064, 1.702963, 29.261503], [1.087603, 1.717777, 37.138194], [1.103968, 1.705597, 45.034938], [3.928561, 1.106004, 28.126161], [3.888103, 1.082723, 36.089494], [3.902252, 1.070789, 44.000616], [1.708148, 4.498536, 29.278556], [1.712897, 4.518277, 37.138194], [1.742128, 4.518991, 45.012275], [4.532038, 3.886536, 28.196921], [4.513397, 3.883223, 36.089494], [4.517075, 3.892388, 43.931327], [5.006337, 5.307955, 22.753831], [4.881282, 5.289293, 30.696642], [4.879954, 5.284321, 38.581358], [4.961438, 5.250365, 46.440852], [3.532255, 2.477308, 30.696787], [3.521546, 2.483821, 38.581358], [3.500039, 2.559943, 46.421796], [0.091166, -0.024937, 24.77638], [0.0, 0.0, 32.678815], [0.011298, 4.7e-05, 40.545258], [2.801461, 2.823769, 24.784539], [2.8005, 2.8005, 32.678815], [2.803779, 2.803819, 40.547164], [2.909752, 2.786147, 0.029553], [0.018063, -0.001004, 28.716457], [0.0, 0.0, 36.613844], [0.046186, -0.022764, 44.464677], [2.819155, 2.806473, 28.718863], [2.8005, 2.8005, 36.613844], [2.802778, 2.809894, 44.475782], [2.930831, 5.300176, 26.676717], [2.883984, 5.28955, 34.646329], [2.91417, 5.287662, 42.527801], [5.530938, 2.488273, 26.742711], [5.517516, 2.48905, 34.646329], [5.518916, 2.486289, 42.50553], [2.798497, 0.358257, 22.867995], [2.711184, 0.308809, 30.705427], [2.717016, 0.31145, 38.581358], [2.765458, 0.34031, 46.447717], [0.098448, 3.113603, 30.689118], [0.083484, 3.11195, 38.581358], [0.09792, 3.059496, 46.505017]]}}, "run_times": ["r²SCAN relaxation of a strained layer in the DFT code, 4 runs (20 atoms): 39 to 67 s each on 16 vCPUs (AMD EPYC, Intel Xeon).", "r²SCAN bands and permittivity of a strained layer in the DFT code, 2 runs (20 atoms): 82 to 95 s each on 16 vCPUs (AMD EPYC, Intel Xeon).", "r²SCAN, HSE06, dielectric-dependent hybrid and spin–orbit levels of a strained layer in the DFT code, 2 runs (20 atoms): 91 to 391 s each on 16 vCPUs (AMD EPYC, Intel Xeon).", "r²SCAN relaxation of the superlattice (120 atoms): 193 s on 16 vCPUs (AMD EPYC)."]}